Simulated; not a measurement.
{"material": "amorphous SiO₂/largely crystalline HfO₂ with an oxide layer of 50% Lu and 50% V", "family": "dipole layers between amorphous silica and largely crystalline hafnia", "design": {"dopant": "V", "codopant": "Lu", "share": 50}, "added_cations_1e14_per_cm2": {"Lu": 3.63, "V": 3.63}, "method": "Learned potentials made this structure. NEP89 quenched the two films, and PET-MAD relaxed them, and then, with every mass set to 25 u, melted the middle of the stack at 5000 K, held it at 3200 K for 4.5 ps, cooled it to 1400 K in 9 ps and then to 100 K, and relaxed it. r²SCAN at 500 eV (PAW, Γ point, dipole correction) then relaxed it for up to 12 steps, towards 0.12 eV/Å. Atoms tagged 0 stayed where the potentials put them, and those tagged 2 moved as one body. The undoped stacks' and crystalline oxides' values were calculated beforehand in the DFT code, with the same PAW files. A threshold shift is the vacuum step of a blank, which is the same stack with a layer of HfO₂, less this stack's.", "check_against_measurements": "This method missed its check: for six elements, differences between mean shifts were 0.32 V off, where 0.25 was allowed and predicting no change gives 0.44. That supports a large change's direction, and not its size. The other quantities are unchecked. No measured shift was compared for Lu. No measured shift was compared for V.", "limits": "There is no silicon channel, gate metal or fixed charge, and the layer was put at the interface by hand. The potentials have no explicit long-range electrostatics. PET-MAD's energies favour large dipoles more than r²SCAN's do, so it probably exaggerates differences between layers. The slab's free faces can set its gap. The melt's height is fixed by an assumed volume for each oxide, which the added thickness mostly repeats.", "note": "This is one small glass. Its step scatters from glass to glass by 0.6 to 1.2 V, depending on the layer, so only the mean of many is a prediction. A state's shares are as the DFT code divides it among the atoms, and another division would give other shares.", "zero_of_the_shifts": "The blank only adds HfO₂ to HfO₂, which should shift nothing, yet its vacuum step lies 0.26 ± 0.05 V from that of the stack with no layer, for an unknown cause. So the zero of these shifts is unsure by about that much, and those from the blank were mostly more negative than the measured ones. This layer's mean shift is negative from the blank and positive from the stack with no layer, so the calculation doesn't show which way it moves a threshold.", "threshold_shift_of_all_cells_V": {"mean": -0.132, "standard_error": 0.076, "cells": 128, "mean_from_the_stack_with_no_layer": 0.132}, "r2SCAN": {"vacuum_step_hafnia_less_silica_eV": -1.909, "slab_gap_eV": 2.358, "highest_filled_state_shares": {"O": 0.89, "Si": 0.03, "Hf": 0.0, "Lu": 0.08, "V": 0.0}, "lowest_empty_state_shares": {"O": 0.26, "Si": 0.0, "Hf": 0.02, "Lu": 0.01, "V": 0.71}, "threshold_shift_V": 0.048, "largest_force_left_eV_per_angstrom": 0.145, "dopants": {"Lu": {"effective_coordination_number": 4.81, "oxygen_bond_angstrom": 2.158, "share_of_its_oxygens_on_Si": 0.44, "share_of_its_oxygens_on_Hf": 0.44}, "V": {"effective_coordination_number": 3.84, "oxygen_bond_angstrom": 1.726, "share_of_its_oxygens_on_Si": 0.07, "share_of_its_oxygens_on_Hf": 0.6}}, "Si_O_Si_bridges": 44, "oxygens_on_one_Si": 8, "O_O_bonds": 0}, "structure_from_the_learned_potentials": {"cell_angstrom": [10.5, 10.5, 29.0], "elements": "O O O O Si O Si O O O O O Si O O Si Si Si O Si Si O O O Si O Si O O Si O O O Si O O O O O Si Si O O Si O O O O O Si Si O O O O O O Si Si O Si O O O Si Si O O Si O O Si O Hf Hf O O O O O O O O O O O O Hf O O Hf Hf O O O Hf Hf O O Hf O Hf Hf O Hf Hf Hf Hf O O Hf O Hf O O O O O O O O O O Hf O O O O Hf Hf Hf Hf O O O O Hf O Hf O O Hf O O Lu O O O V O O O O O O O Lu O Lu O V Lu V O O O V O", "tags": "010011110010000101000110111100010010000011101100100010111111000110101101212112222211122112221222111211121121112222121111211121222112122222212111111111111111111111111111", "positions_angstrom": [[7.958, 3.794, 7.411], [6.216, 8.537, 9.788], [5.118, 6.359, 5.111], [9.864, 5.05, 5.86], [2.92, 9.653, 9.352], [0.838, 2.801, 9.565], [2.691, 6.03, 13.108], [6.211, 10.382, 11.665], [9.252, 0.925, 7.562], [0.346, 1.408, 5.429], [2.054, 6.105, 18.79], [6.62, 9.999, 7.424], [1.799, 3.466, 8.373], [5.679, 4.941, 7.199], [5.818, 0.955, 5.252], [8.868, 7.156, 11.376], [1.825, 1.175, 6.106], [6.431, 8.838, 11.357], [1.164, 7.209, 6.317], [4.845, 2.131, 5.802], [5.746, 4.946, 5.567], [6.601, 3.854, 9.443], [6.249, 2.376, 11.387], [1.703, 10.051, 6.112], [3.348, 4.194, 10.886], [5.252, 8.15, 12.309], [8.187, 5.114, 13.281], [7.189, 4.755, 12.038], [5.318, 7.782, 7.44], [0.31, 5.913, 6.891], [3.46, 8.271, 5.766], [2.451, 5.36, 11.651], [8.858, 8.914, 8.591], [5.643, 9.071, 8.374], [3.205, 8.691, 10.636], [2.117, 8.838, 8.191], [7.311, 4.863, 5.102], [4.976, 3.59, 5.05], [1.847, 2.175, 7.394], [2.095, 8.552, 6.592], [9.305, 7.472, 9.13], [3.482, 10.198, 12.861], [7.653, 0.675, 9.674], [9.296, 1.217, 5.932], [9.225, 6.186, 12.583], [3.059, 4.01, 9.265], [4.357, 10.012, 8.691], [9.771, 6.56, 7.917], [8.176, 6.611, 9.98], [6.4, 3.652, 7.883], [5.002, 7.804, 5.84], [8.697, 2.614, 5.356], [10.18, 7.721, 10.541], [8.28, 0.032, 5.383], [10.221, 0.331, 9.851], [8.489, 1.152, 12.126], [2.985, 7.66, 13.095], [8.954, 0.062, 8.899], [7.21, 1.086, 11.215], [0.878, 1.513, 11.928], [6.719, 10.214, 5.787], [3.318, 1.574, 5.529], [5.481, 2.404, 7.312], [3.263, 2.839, 11.689], [0.903, 1.338, 10.316], [8.514, 4.124, 5.914], [2.249, 0.522, 9.844], [6.064, 8.851, 5.162], [6.241, 3.94, 11.005], [7.315, 5.975, 14.416], [1.253, 4.799, 7.624], [3.661, 8.804, 12.18], [6.22, 2.315, 22.126], [3.385, 9.471, 19.854], [7.685, 2.313, 23.519], [7.245, 1.815, 19.011], [9.065, 7.719, 18.036], [0.967, 5.816, 22.129], [0.967, 9.32, 22.126], [0.97, 2.318, 22.136], [8.943, 9.328, 21.928], [3.731, 7.569, 23.885], [3.394, 2.049, 15.415], [7.053, 3.385, 16.669], [9.0, 3.897, 13.854], [6.537, 4.061, 23.948], [3.694, 9.33, 21.929], [0.658, 7.388, 18.282], [4.834, 2.416, 18.233], [3.729, 4.067, 23.896], [5.107, 7.564, 22.419], [7.689, 5.812, 23.518], [7.643, 4.192, 19.844], [1.292, 7.568, 23.938], [8.945, 2.316, 21.937], [5.101, 0.566, 22.418], [3.528, 2.296, 19.788], [7.834, 8.289, 11.941], [4.497, 9.444, 18.214], [10.351, 0.568, 22.421], [6.576, 2.309, 14.24], [6.2, 3.988, 18.444], [0.84, 0.65, 18.573], [6.542, 7.563, 23.944], [3.651, 5.608, 19.862], [7.955, 6.945, 16.344], [7.69, 9.317, 23.515], [8.861, 2.47, 19.878], [9.834, 0.491, 20.185], [2.251, 0.675, 20.121], [2.439, 5.816, 23.515], [6.216, 9.315, 22.129], [2.438, 2.317, 23.523], [8.977, 4.067, 23.892], [10.143, 4.141, 20.304], [1.285, 0.565, 23.947], [4.409, 7.583, 20.194], [2.383, 3.957, 19.989], [10.149, 5.529, 18.146], [4.815, 0.562, 20.236], [8.976, 0.565, 23.893], [10.207, 7.539, 20.228], [4.923, 3.97, 20.302], [8.74, 5.906, 19.652], [6.534, 0.566, 23.944], [10.187, 2.418, 18.39], [3.727, 0.568, 23.892], [1.289, 4.069, 23.95], [10.354, 7.568, 22.416], [5.828, 0.57, 18.279], [8.735, 9.082, 19.666], [10.353, 4.065, 22.424], [7.485, 7.463, 20.109], [8.944, 5.818, 21.932], [8.981, 7.569, 23.885], [3.697, 5.813, 21.932], [2.438, 9.32, 23.513], [3.694, 2.32, 21.937], [5.101, 4.062, 22.423], [9.739, 6.665, 15.405], [6.218, 5.811, 22.133], [0.978, 4.051, 18.509], [4.908, 5.603, 18.33], [8.445, 9.019, 15.83], [2.774, 1.598, 13.188], [8.97, 1.122, 15.314], [1.519, 7.468, 16.4], [6.062, 7.548, 16.184], [0.654, 7.397, 14.972], [1.487, 3.887, 16.525], [9.678, 10.084, 17.759], [0.223, 9.128, 14.795], [1.012, 0.625, 16.515], [4.861, 4.763, 11.054], [1.11, 2.157, 14.484], [1.625, 9.107, 18.828], [5.395, 6.885, 14.259], [2.204, 2.158, 18.135], [5.871, 7.658, 18.519], [7.075, 9.565, 18.747], [7.243, 2.002, 15.64], [9.789, 2.068, 13.367], [1.89, 2.258, 16.042], [1.282, 6.134, 13.921], [6.341, 0.729, 16.344], [3.938, 5.476, 13.956], [9.676, 10.131, 15.988], [7.384, 5.833, 17.913]]}, "structure_after_r2SCAN": {"cell_angstrom": [10.5, 10.5, 29.0], "elements": "O O O O Si O Si O O O O O Si O O Si Si Si O Si Si O O O Si O Si O O Si O O O Si O O O O O Si Si O O Si O O O O O Si Si O O O O O O Si Si O Si O O O Si Si O O Si O O Si O Hf Hf O O O O O O O O O O O O Hf O O Hf Hf O O O Hf Hf O O Hf O Hf Hf O Hf Hf Hf Hf O O Hf O Hf O O O O O O O O O O Hf O O O O Hf Hf Hf Hf O O O O Hf O Hf O O Hf O O Lu O O O V O O O O O O O Lu O Lu O V Lu V O O O V O", "tags": "010011110010000101000110111100010010000011101100100010111111000110101101212112222211122112221222111211121121112222121111211121222112122222212111111111111111111111111111", "positions_angstrom": [[7.958, 3.794, 7.411], [6.16, 8.412, 9.763], [5.118, 6.359, 5.111], [9.864, 5.05, 5.86], [2.908, 9.669, 9.331], [0.818, 2.821, 9.561], [2.616, 5.852, 12.957], [6.051, 10.178, 11.615], [9.252, 0.925, 7.562], [0.346, 1.408, 5.429], [1.698, 4.993, 18.727], [6.62, 9.999, 7.424], [1.799, 3.466, 8.373], [5.679, 4.941, 7.199], [5.818, 0.955, 5.252], [8.733, 6.994, 11.379], [1.825, 1.175, 6.106], [6.212, 8.618, 11.357], [1.164, 7.209, 6.317], [4.845, 2.131, 5.802], [5.746, 4.946, 5.567], [6.594, 3.683, 9.44], [6.349, 2.197, 11.455], [1.703, 10.051, 6.112], [3.36, 3.981, 10.858], [4.987, 7.958, 12.271], [8.264, 4.8, 13.142], [7.25, 4.604, 11.898], [5.318, 7.782, 7.44], [0.31, 5.913, 6.891], [3.46, 8.271, 5.766], [2.43, 5.167, 11.51], [8.858, 8.914, 8.591], [5.643, 9.071, 8.374], [3.121, 8.654, 10.568], [2.117, 8.838, 8.191], [7.311, 4.863, 5.102], [4.976, 3.59, 5.05], [1.847, 2.175, 7.394], [2.095, 8.552, 6.592], [9.252, 7.452, 9.141], [3.307, 9.972, 12.907], [7.599, 0.577, 9.66], [9.296, 1.217, 5.932], [9.221, 6.009, 12.554], [3.118, 3.876, 9.23], [4.357, 10.012, 8.691], [9.771, 6.56, 7.917], [8.126, 6.514, 9.918], [6.4, 3.652, 7.883], [5.002, 7.804, 5.84], [8.697, 2.614, 5.356], [10.007, 7.725, 10.62], [8.28, 0.032, 5.383], [10.196, 0.346, 9.83], [8.41, 0.583, 12.139], [2.517, 7.472, 12.845], [8.934, 0.047, 8.885], [7.149, 0.816, 11.223], [0.79, 1.472, 11.898], [6.719, 10.214, 5.787], [3.318, 1.574, 5.529], [5.481, 2.404, 7.312], [3.229, 2.638, 11.68], [0.88, 1.345, 10.282], [8.514, 4.124, 5.914], [2.231, 0.537, 9.821], [6.064, 8.851, 5.162], [6.252, 3.728, 10.989], [7.333, 5.449, 14.347], [1.253, 4.799, 7.624], [3.407, 8.609, 12.146], [5.823, 1.182, 22.063], [3.01, 8.367, 19.776], [7.287, 1.18, 23.456], [6.882, 0.726, 18.905], [8.827, 6.837, 17.957], [0.57, 4.682, 22.066], [0.57, 8.187, 22.063], [0.572, 1.185, 22.072], [8.545, 8.195, 21.865], [3.334, 6.436, 23.822], [3.142, 1.455, 15.469], [6.732, 2.325, 16.598], [9.046, 3.523, 13.606], [6.14, 2.928, 23.885], [3.297, 8.196, 21.866], [0.35, 6.303, 18.132], [4.488, 1.307, 18.161], [3.332, 2.934, 23.832], [4.71, 6.43, 22.356], [7.292, 4.679, 23.454], [7.283, 3.081, 19.754], [0.895, 6.435, 23.875], [8.548, 1.183, 21.873], [4.704, -0.568, 22.355], [3.19, 1.206, 19.724], [7.512, 7.898, 12.04], [4.119, 8.352, 18.139], [9.954, -0.565, 22.358], [6.305, 1.327, 14.157], [5.855, 2.887, 18.351], [0.496, -0.405, 18.484], [6.145, 6.43, 23.881], [3.302, 4.51, 19.786], [7.813, 6.028, 16.359], [7.292, 8.184, 23.452], [8.479, 1.341, 19.808], [9.466, -0.618, 20.128], [1.908, -0.404, 20.022], [2.042, 4.682, 23.452], [5.819, 8.182, 22.066], [2.041, 1.184, 23.46], [8.58, 2.934, 23.829], [9.765, 3.027, 20.257], [0.888, -0.568, 23.884], [4.036, 6.473, 20.128], [2.031, 2.864, 19.978], [9.771, 4.489, 18.134], [4.454, -0.551, 20.166], [8.579, -0.568, 23.83], [9.834, 6.409, 20.176], [4.566, 2.86, 20.234], [8.382, 4.801, 19.632], [6.137, -0.568, 23.881], [9.831, 1.343, 18.356], [3.33, -0.565, 23.828], [0.891, 2.936, 23.887], [9.957, 6.435, 22.353], [5.478, -0.55, 18.182], [8.397, 7.991, 19.644], [9.956, 2.932, 22.361], [7.143, 6.37, 20.04], [8.547, 4.685, 21.869], [8.584, 6.436, 23.822], [3.299, 4.68, 21.869], [2.041, 8.187, 23.45], [3.297, 1.187, 21.874], [4.704, 2.929, 22.36], [9.731, 5.76, 15.603], [5.821, 4.678, 22.07], [0.593, 2.997, 18.538], [4.575, 4.498, 18.261], [8.222, 8.11, 15.62], [2.651, 1.369, 13.187], [8.673, 0.3, 15.25], [1.48, 6.704, 16.447], [5.946, 6.741, 16.222], [0.557, 6.615, 15.038], [1.021, 2.901, 16.519], [9.288, 9.202, 17.614], [0.045, 8.246, 14.765], [0.739, -0.357, 16.458], [4.87, 4.526, 11.094], [0.887, 1.185, 14.478], [1.197, 8.023, 18.836], [5.575, 6.656, 14.133], [1.85, 1.156, 18.085], [5.546, 6.555, 18.441], [6.729, 8.494, 18.734], [6.903, 0.939, 15.572], [9.657, 1.583, 13.354], [1.608, 1.345, 16.063], [1.312, 5.536, 13.885], [5.985, -0.361, 16.234], [3.967, 5.497, 13.752], [9.393, 9.276, 15.887], [7.098, 4.842, 17.848]]}, "run_times": ["melt and quench of 2 cells with the learned potential PET-MAD, 64 runs (168 atoms): 2,407 to 5,410 s each on 4 vCPUs (AMD EPYC, Intel Xeon).", "r²SCAN relaxation, 128 runs (168 atoms): 108 to 1,601 s each on 16 vCPUs (AMD EPYC, Intel Xeon).", "HSE06 single point, 4 runs (168 atoms): 664 to 1,218 s each on 16 vCPUs (AMD EPYC, Intel Xeon)."]}